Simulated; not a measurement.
{"material": "amorphous SiO₂/largely crystalline HfO₂ with an oxide layer of 50% In and 50% Nb", "family": "dipole layers between amorphous silica and largely crystalline hafnia", "design": {"dopant": "Nb", "codopant": "In", "share": 50}, "added_cations_1e14_per_cm2": {"In": 3.63, "Nb": 3.63}, "method": "Learned potentials made this structure. NEP89 quenched the two films, and PET-MAD relaxed them, and then, with every mass set to 25 u, melted the middle of the stack at 5000 K, held it at 3200 K for 4.5 ps, cooled it to 1400 K in 9 ps and then to 100 K, and relaxed it. r²SCAN at 500 eV (PAW, Γ point, dipole correction) then relaxed it for up to 12 steps, towards 0.12 eV/Å. Atoms tagged 0 stayed where the potentials put them, and those tagged 2 moved as one body. The undoped stacks' and crystalline oxides' values were calculated beforehand in the DFT code, with the same PAW files. A threshold shift is the vacuum step of a blank, which is the same stack with a layer of HfO₂, less this stack's.", "check_against_measurements": "This method missed its check: for six elements, differences between mean shifts were 0.32 V off, where 0.25 was allowed and predicting no change gives 0.44. That supports a large change's direction, and not its size. The other quantities are unchecked. No measured shift was compared for In. No measured shift was compared for Nb.", "limits": "There is no silicon channel, gate metal or fixed charge, and the layer was put at the interface by hand. The potentials have no explicit long-range electrostatics. PET-MAD's energies favour large dipoles more than r²SCAN's do, so it probably exaggerates differences between layers. The slab's free faces can set its gap. The melt's height is fixed by an assumed volume for each oxide, which the added thickness mostly repeats.", "note": "This is one small glass. Its step scatters from glass to glass by 0.6 to 1.2 V, depending on the layer, so only the mean of many is a prediction. A state's shares are as the DFT code divides it among the atoms, and another division would give other shares.", "zero_of_the_shifts": "The blank only adds HfO₂ to HfO₂, which should shift nothing, yet its vacuum step lies 0.26 ± 0.05 V from that of the stack with no layer, for an unknown cause. So the zero of these shifts is unsure by about that much, and those from the blank were mostly more negative than the measured ones. This layer's mean shift is negative from the blank and positive from the stack with no layer, so the calculation doesn't show which way it moves a threshold.", "threshold_shift_of_all_cells_V": {"mean": -0.036, "standard_error": 0.068, "cells": 126, "mean_from_the_stack_with_no_layer": 0.229}, "r2SCAN": {"vacuum_step_hafnia_less_silica_eV": -0.611, "slab_gap_eV": 3.597, "highest_filled_state_shares": {"O": 0.96, "Si": 0.0, "Hf": 0.02, "Nb": 0.01, "In": 0.01}, "lowest_empty_state_shares": {"O": 0.33, "Si": 0.01, "Hf": 0.06, "Nb": 0.58, "In": 0.02}, "threshold_shift_V": -1.012, "largest_force_left_eV_per_angstrom": 0.087, "dopants": {"In": {"effective_coordination_number": 4.61, "oxygen_bond_angstrom": 2.094, "share_of_its_oxygens_on_Si": 0.16, "share_of_its_oxygens_on_Hf": 0.58}, "Nb": {"effective_coordination_number": 4.72, "oxygen_bond_angstrom": 1.906, "share_of_its_oxygens_on_Si": 0.11, "share_of_its_oxygens_on_Hf": 0.58}}, "Si_O_Si_bridges": 43, "oxygens_on_one_Si": 9, "O_O_bonds": 0}, "structure_from_the_learned_potentials": {"cell_angstrom": [10.5, 10.5, 29.0], "elements": "O Si O Si O O O Si Si Si Si O O O O O O O Si O O O O O O O O Si Si O O O Si Si Si Si O O O O O Si O Si Si O O Si O O O Si Si Si O O Si O O O O O O O O O O Si Si O O Si O O O O Hf O Hf O Hf O O O O O O O Hf O O O O Hf O Hf Hf Hf Hf Hf O O O O O O O O Hf Hf O O O O O O O O Hf Hf O O Hf O Hf O O Hf O Hf O Hf O O Hf O Hf O Hf Hf O Hf O O O O Nb O O O O O In O In Nb O O O O In O O Nb In O O Nb", "tags": "111000110111011110001100110111010010110011110001111000000001000001000001122112111111121221121221221122221211112111222112122222222112112122121122111111111111111111111111", "positions_angstrom": [[8.304, 6.007, 12.008], [5.32, 2.598, 15.408], [6.283, 2.774, 9.359], [8.991, 2.382, 6.134], [5.299, 9.043, 7.033], [9.316, 6.219, 5.048], [2.326, 0.549, 14.022], [9.53, 1.68, 10.958], [4.609, 7.704, 7.616], [2.345, 5.578, 12.233], [5.931, 4.279, 9.867], [2.721, 1.837, 10.398], [9.418, 9.768, 7.396], [7.407, 9.43, 16.558], [7.048, 5.333, 9.372], [3.067, 6.501, 11.107], [4.466, 4.86, 9.425], [3.86, 3.095, 7.921], [1.38, 1.75, 6.493], [6.755, 5.609, 5.04], [2.315, 3.971, 11.924], [4.515, 7.725, 9.233], [10.026, 8.776, 5.047], [5.055, 3.831, 5.782], [6.164, 4.375, 11.487], [8.535, 1.356, 9.743], [8.08, 2.36, 7.488], [4.328, 7.552, 10.856], [9.726, 5.9, 11.314], [1.025, 8.617, 11.853], [10.437, 7.407, 7.246], [8.576, 2.323, 12.084], [5.292, 5.45, 5.714], [2.692, 6.386, 6.065], [2.578, 0.769, 9.163], [8.342, 5.941, 8.674], [6.287, 5.764, 13.732], [9.615, 5.679, 9.734], [0.071, 2.704, 6.406], [8.96, 0.892, 5.43], [1.884, 4.186, 9.407], [1.783, 3.143, 10.65], [0.608, 5.842, 12.05], [0.53, 9.527, 10.686], [9.948, 10.167, 5.897], [8.339, 5.241, 7.233], [8.464, 3.611, 5.215], [7.339, 1.69, 8.731], [1.883, 8.07, 14.344], [1.709, 10.041, 9.706], [10.218, 0.285, 11.321], [4.161, 2.634, 6.399], [5.199, 0.071, 7.548], [8.218, 5.172, 5.614], [0.951, 0.298, 5.895], [2.693, 2.35, 5.728], [10.4, 7.28, 5.615], [2.547, 5.174, 7.158], [3.906, 0.121, 8.526], [10.105, 8.6, 9.735], [8.208, 7.57, 8.515], [5.4, 6.366, 7.081], [3.919, 6.022, 5.031], [6.625, 0.3, 8.256], [1.715, 1.569, 8.056], [4.469, 1.323, 15.833], [4.995, 1.237, 6.422], [9.597, 8.398, 8.245], [3.162, 4.442, 8.486], [3.12, 7.67, 6.959], [1.366, 6.71, 5.213], [6.607, 5.804, 12.166], [5.507, 0.998, 18.378], [1.766, 9.665, 23.965], [1.767, 6.167, 23.969], [3.857, 7.144, 16.05], [3.927, 4.345, 19.871], [1.764, 2.665, 23.965], [2.539, 0.963, 15.882], [0.011, 6.238, 20.175], [4.051, 0.94, 19.834], [2.58, 4.332, 18.255], [2.783, 2.637, 20.118], [5.308, 6.173, 20.29], [0.135, 0.834, 18.446], [4.171, 4.418, 21.956], [7.901, 4.574, 18.092], [9.421, 4.423, 21.954], [2.917, 7.916, 23.541], [5.278, 9.648, 20.288], [0.059, 9.611, 20.338], [9.424, 7.915, 21.956], [2.673, 0.995, 18.232], [2.913, 0.916, 23.538], [6.692, 0.918, 22.152], [1.372, 5.944, 18.593], [0.331, 9.665, 22.436], [5.582, 6.167, 22.44], [3.909, 7.893, 19.875], [9.126, 7.926, 19.834], [9.418, 0.922, 21.953], [1.446, 4.418, 22.151], [9.457, 9.669, 23.904], [9.455, 2.67, 23.905], [6.621, 2.938, 16.33], [9.459, 6.167, 23.911], [10.087, 9.639, 15.87], [7.993, 2.734, 20.045], [1.406, 9.698, 18.697], [9.141, 4.435, 19.821], [6.696, 4.418, 22.15], [0.047, 4.324, 18.377], [0.052, 2.645, 20.281], [4.075, 8.918, 11.643], [4.167, 0.917, 21.955], [7.018, 6.167, 23.968], [4.208, 9.668, 23.913], [2.822, 9.689, 20.085], [6.652, 2.698, 18.457], [8.163, 0.918, 23.537], [2.816, 6.09, 20.096], [4.208, 6.165, 23.909], [8.167, 7.916, 23.54], [1.451, 7.916, 22.149], [2.914, 4.415, 23.539], [7.015, 2.669, 23.966], [6.698, 7.916, 22.151], [5.578, 2.668, 22.439], [7.017, 9.666, 23.966], [9.152, 0.963, 19.834], [2.102, 9.655, 16.642], [5.579, 9.666, 22.44], [5.319, 2.658, 20.284], [8.068, 9.703, 19.741], [0.328, 2.668, 22.436], [8.864, 6.91, 15.453], [8.165, 4.418, 23.539], [1.442, 0.916, 22.149], [1.362, 2.662, 18.611], [0.33, 6.168, 22.44], [5.414, 4.441, 18.483], [4.693, 5.715, 14.975], [4.173, 7.923, 21.958], [4.205, 2.667, 23.908], [10.274, 8.312, 18.165], [7.891, 6.111, 20.108], [8.931, 8.369, 16.551], [8.227, 1.407, 17.966], [1.05, 6.384, 16.628], [0.201, 2.782, 10.727], [8.683, 4.015, 14.489], [7.96, 7.428, 18.137], [6.452, 9.644, 18.382], [4.316, 3.864, 15.377], [9.669, 1.091, 16.48], [7.887, 2.516, 13.824], [5.356, 7.794, 18.409], [6.164, 5.98, 16.534], [6.004, 2.404, 13.911], [5.768, 6.95, 11.41], [7.953, 5.13, 16.01], [1.021, 2.179, 16.445], [3.139, 5.781, 13.602], [6.466, 6.146, 18.622], [2.569, 9.403, 12.921], [8.615, 1.171, 14.723], [2.377, 7.832, 18.392], [2.137, 7.781, 16.08]]}, "structure_after_r2SCAN": {"cell_angstrom": [10.5, 10.5, 29.0], "elements": "O Si O Si O O O Si Si Si Si O O O O O O O Si O O O O O O O O Si Si O O O Si Si Si Si O O O O O Si O Si Si O O Si O O O Si Si Si O O Si O O O O O O O O O O Si Si O O Si O O O O Hf O Hf O Hf O O O O O O O Hf O O O O Hf O Hf Hf Hf Hf Hf O O O O O O O O Hf Hf O O O O O O O O Hf Hf O O Hf O Hf O O Hf O Hf O Hf O O Hf O Hf O Hf Hf O Hf O O O O Nb O O O O O In O In Nb O O O O In O O Nb In O O Nb", "tags": "111000110111011110001100110111010010110011110001111000000001000001000001122112111111121221121221221122221211112111222112122222222112112122121122111111111111111111111111", "positions_angstrom": [[8.278, 5.969, 12.012], [5.132, 2.402, 15.501], [6.298, 2.757, 9.367], [8.991, 2.382, 6.134], [5.299, 9.043, 7.033], [9.316, 6.219, 5.048], [2.234, 0.106, 14.29], [9.529, 1.625, 10.987], [4.609, 7.704, 7.616], [2.332, 5.51, 12.22], [5.938, 4.265, 9.87], [2.67, 1.801, 10.399], [9.418, 9.768, 7.396], [7.106, 8.934, 16.741], [7.048, 5.317, 9.358], [3.039, 6.391, 11.045], [4.476, 4.847, 9.415], [3.86, 3.095, 7.921], [1.38, 1.75, 6.493], [6.755, 5.609, 5.04], [2.308, 3.904, 11.929], [4.49, 7.724, 9.238], [10.026, 8.776, 5.047], [5.055, 3.831, 5.782], [6.162, 4.341, 11.493], [8.558, 1.333, 9.74], [8.08, 2.36, 7.488], [4.287, 7.474, 10.861], [9.703, 5.848, 11.328], [0.976, 8.505, 11.83], [10.437, 7.407, 7.246], [8.54, 2.117, 12.153], [5.292, 5.45, 5.714], [2.692, 6.386, 6.065], [2.564, 0.74, 9.164], [8.342, 5.941, 8.674], [6.224, 5.774, 13.74], [9.604, 5.674, 9.739], [0.071, 2.704, 6.406], [8.96, 0.892, 5.43], [1.88, 4.15, 9.397], [1.745, 3.114, 10.646], [0.593, 5.757, 12.042], [0.57, 9.486, 10.684], [9.948, 10.167, 5.897], [8.339, 5.241, 7.233], [8.464, 3.611, 5.215], [7.355, 1.68, 8.74], [1.461, 7.709, 14.45], [1.744, 9.973, 9.685], [10.301, 0.267, 11.313], [4.161, 2.634, 6.399], [5.199, 0.071, 7.548], [8.218, 5.172, 5.614], [0.951, 0.298, 5.895], [2.693, 2.35, 5.728], [10.4, 7.28, 5.615], [2.547, 5.174, 7.158], [3.906, 0.121, 8.526], [10.099, 8.621, 9.723], [8.208, 7.57, 8.515], [5.4, 6.366, 7.081], [3.919, 6.022, 5.031], [6.625, 0.3, 8.256], [1.715, 1.569, 8.056], [4.158, 1.28, 16.075], [4.995, 1.237, 6.422], [9.597, 8.398, 8.245], [3.162, 4.442, 8.486], [3.12, 7.67, 6.959], [1.366, 6.71, 5.213], [6.577, 5.776, 12.184], [5.24, 0.54, 18.572], [1.473, 9.203, 24.171], [1.474, 5.705, 24.176], [3.704, 7.081, 15.986], [3.643, 3.893, 20.071], [1.471, 2.203, 24.172], [2.312, 0.598, 16.137], [-0.27, 5.785, 20.371], [3.774, 0.486, 20.034], [2.31, 3.876, 18.457], [2.494, 2.179, 20.326], [5.022, 5.715, 20.5], [-0.144, 0.366, 18.646], [3.878, 3.956, 22.162], [7.635, 4.151, 18.328], [9.127, 3.961, 22.161], [2.624, 7.454, 23.747], [5.002, 9.186, 20.482], [-0.212, 9.133, 20.533], [9.131, 7.453, 22.162], [2.415, 0.55, 18.428], [2.62, 0.454, 23.744], [6.399, 0.456, 22.358], [1.118, 5.521, 18.751], [0.038, 9.203, 22.642], [5.288, 5.705, 22.646], [3.624, 7.446, 20.078], [8.873, 7.47, 20.054], [9.124, 0.46, 22.159], [1.153, 3.956, 22.357], [9.164, 9.207, 24.11], [9.162, 2.208, 24.112], [6.395, 2.65, 16.517], [9.166, 5.705, 24.118], [9.773, 9.166, 16.085], [7.7, 2.284, 20.238], [1.136, 9.23, 18.892], [8.878, 3.989, 20.035], [6.403, 3.957, 22.356], [-0.222, 3.895, 18.573], [-0.237, 2.194, 20.474], [3.96, 8.759, 11.756], [3.874, 0.455, 22.162], [6.725, 5.705, 24.175], [3.915, 9.206, 24.12], [2.539, 9.248, 20.291], [6.367, 2.251, 18.647], [7.87, 0.456, 23.744], [2.525, 5.64, 20.281], [3.915, 5.703, 24.115], [7.874, 7.454, 23.746], [1.158, 7.455, 22.356], [2.62, 3.953, 23.746], [6.722, 2.207, 24.173], [6.405, 7.454, 22.358], [5.284, 2.206, 22.646], [6.724, 9.204, 24.172], [8.869, 0.524, 20.03], [1.794, 9.254, 16.828], [5.286, 9.204, 22.647], [5.032, 2.213, 20.468], [7.81, 9.266, 19.914], [0.035, 2.206, 22.643], [8.676, 6.38, 15.761], [7.872, 3.956, 23.745], [1.149, 0.454, 22.355], [1.081, 2.226, 18.82], [0.037, 5.706, 22.646], [5.137, 4.014, 18.67], [4.678, 5.634, 15.022], [3.88, 7.461, 22.165], [3.912, 2.205, 24.114], [10.042, 7.775, 18.361], [7.594, 5.65, 20.348], [8.647, 7.884, 16.786], [7.959, 0.99, 18.138], [1.008, 5.913, 16.753], [0.148, 2.788, 10.75], [8.377, 3.687, 14.581], [7.674, 7.012, 18.397], [6.18, 9.174, 18.572], [4.295, 3.757, 15.255], [9.4, 0.623, 16.664], [7.753, 2.148, 13.877], [5.066, 7.319, 18.614], [5.946, 5.633, 16.698], [5.872, 2.01, 14.063], [5.752, 6.9, 11.373], [7.695, 4.617, 16.263], [0.748, 1.746, 16.653], [3.139, 5.783, 13.565], [6.193, 5.702, 18.86], [2.446, 8.997, 13.125], [8.525, 0.85, 14.82], [2.156, 7.405, 18.568], [1.905, 7.427, 16.163]]}, "run_times": ["melt and quench of 2 cells with the learned potential PET-MAD, 64 runs (168 atoms): 4,223 to 6,777 s each on 4 vCPUs (AMD EPYC).", "r²SCAN relaxation, 127 runs (168 atoms): 143 to 1,041 s each on 16 vCPUs (AMD EPYC, Intel Xeon).", "HSE06 single point, 4 runs (168 atoms): 606 to 761 s each on 16 vCPUs (AMD EPYC, Intel Xeon)."]}